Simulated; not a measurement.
{"material": "YScO₃/K₀.₅Na₀.₅NbO₃ on SrTiO₃(001)", "family": "junctions of perovskite oxides", "design": {"substrate": "SrTiO3", "face": "001", "first": "YScO3", "second": "K0.5Na0.5NbO3"}, "junction": "YScO₃/K₀.₅Na₀.₅NbO₃ on SrTiO₃(001)", "structure": "perovskite", "substrate": "SrTiO₃", "face": "(001)", "method": {"program": "dft", "version": "0.2.0 for most permittivities and relaxations of superlattices", "settings": "PAW at 520 eV. Each layer is relaxed in r²SCAN as a strained bulk crystal. Its band edges are those of a dielectric-dependent hybrid, which is PBE0 with its share of exact exchange set once to the inverse of the layer's electronic permittivity in r²SCAN. r²SCAN adds the shifts from a finer k-mesh and from spin–orbit coupling. The potentials at the atoms of an r²SCAN superlattice line up the two layers, whose middles are held while the interfaces relax, and the barriers are the mean of its two interfaces'."}, "check_against_measurements": {"summary": "The barrier for holes was compared with five measured junctions (Schafranek et al., 2011; Treske et al., 2015; Baniecki et al., 2017; Kim et al., 2019; Hoffmann et al., 2026), which are too few for a verdict. Two of the five are photoemission values that their authors think 0.3 and 0.4 eV too small, and two more junctions were left out since laboratories disagree. Its mean error was 0.58 eV in a value, more than the measured values' mean size of 0.34 eV, and 0.43 eV in a change between two junctions, which beats predicting no change (0.73 eV) only through one of the five. Two barriers calculated as 1.1 eV were measured as 0.16 and 0.30 eV, and one calculated as −0.54 eV as 0.15 eV. HSE06, which hadn't been chosen beforehand, did better on the same five, with 0.37 eV in a value and 0.16 eV in a change. The barrier for electrons did worse than predicting no change, with a mean error of 1.2 eV on six junctions, whose values were derived from valence offsets and gaps, or from tunnelling fits that their authors call underestimates (Kim et al., 2017 and 2019; Cho et al., 2021). Alloys and the gaps are unchecked.", "properties": {"barrier for holes": {"bar": "missed, with too few cases, an error in a change of 0.43 eV, against a bar of 0.35 and 0.73 for predicting no change, and an error in a value of 0.58 eV, against a bar of 0.17", "least_change_taken_as_resolved": "0.75 eV"}}, "failed": {"barrier for electrons": "an error in a change of 0.83 eV, against a bar of 0.13 and 0.27 for predicting no change"}}, "warnings": "An alloy is one small ordered cell, the interfaces are undoped, and the atoms don't vibrate. Whether a layer could be grown, or would relax its strain, separate or take another structure, is untested. Each bulk layer keeps a centre of inversion, so a ferroelectric is calculated unpolarised. The superlattice's free planes can polarise. In five junctions with a titanate, barring their moves in the plane changed the r²SCAN line-up by up to 0.05 eV. Relaxed in the DFT code's r²SCAN, eleven alloys' lattice constants lay from 0.1% below to 0.8% above the interpolated ones, so an alloy's strains can be out by that much. Two B cations in equal amounts are in rock-salt order, whose gap may be far from a random alloy's. The layers share an AO plane at one interface and a BO₂ plane at the other, and the barriers are the mean of the two. Those planes leave no charge even where the cations' valences differ, so any electron gas is left out.", "definitions": "The barrier for electrons is the second layer's conduction edge less the first's, and that for holes is the first's valence edge less the second's. Of the four methods, the last is the result, and the only one that the check against measurements speaks of. The substrate only sets the lattice in the plane. Strain is positive under tension, against a lattice that in an alloy is interpolated linearly between calculated ones.", "barriers_from_the_first_layer_into_the_second_eV": {"r²SCAN": {"electrons": -3.181, "holes": 0.267}, "HSE06": {"electrons": -3.548, "holes": 0.245}, "dielectric-dependent hybrid": {"electrons": -3.657, "holes": -0.051}, "that hybrid with spin–orbit coupling": {"electrons": -3.682, "holes": -0.044}}, "calculated_alignment": "between straddling and staggered, as one barrier is under 0.1 eV", "layers": [{"material": "YScO₃", "is_an_ordered_model_of_an_alloy": false, "strains_along_the_cell_vectors_in_the_plane_percent": [-0.9, -0.9], "principal_strains_in_the_plane_percent": [-0.9, -0.9], "strain_along_the_growth_percent": 1.2, "mean_bonds_A": {"Sc–O": 2.094}, "mean_B_O_B_angles_degrees": {"in the plane": 141.0, "across the plane": 137.8}, "electronic_permittivity_r2scan": 4.34, "share_of_exact_exchange": 0.23, "orbitals_of_the_edges_r2scan": {"valence": {"O 2p": 0.965, "Y 4p": 0.006, "Y 4d": 0.026}, "conduction": {"O 2p": 0.058, "Sc 3d": 0.841, "Y 4d": 0.101}}, "gap_eV": {"r²SCAN": 5.015, "HSE06": 6.294, "dielectric-dependent hybrid": 6.843, "that hybrid with spin–orbit coupling": 6.835}, "structure_before_relaxing_A": {"symbols": ["O", "O", "O", "O", "O", "O", "O", "O", "O", "O", "O", "O", "Sc", "Sc", "Sc", "Sc", "Y", "Y", "Y", "Y"], "cell": [[5.524, 0.0, 0.0], [0.0, 5.524, 0.0], [0.0, 0.0, 7.925734]], "positions": [[1.2429, 1.5191, -0.198139], [4.0049, 1.2429, 0.198139], [1.5191, 4.2811, -0.198139], [4.2811, 4.0049, 0.198139], [0.276206, 0.0, 1.981434], [2.485794, 2.762, 1.981434], [1.2429, 1.5191, 4.161006], [4.0049, 1.2429, 3.764728], [1.5191, 4.2811, 4.161006], [4.2811, 4.0049, 3.764728], [-0.276206, 0.0, 5.944301], [3.038206, 2.762, 5.944301], [0.0, 0.0, 0.0], [2.762, 2.762, 0.0], [0.0, 0.0, 3.962867], [2.762, 2.762, 3.962867], [2.762, 0.0, 1.981434], [0.0, 2.762, 1.981434], [2.762, 0.0, 5.944301], [0.0, 2.762, 5.944301]]}, "structure_after_relaxing_A": {"symbols": ["O", "O", "O", "O", "O", "O", "O", "O", "O", "O", "O", "O", "Sc", "Sc", "Sc", "Sc", "Y", "Y", "Y", "Y"], "cell": [[5.524, 0.0, 0.0], [0.0, 5.524, 0.0], [0.0, 0.0, 7.977825]], "positions": [[1.083969, 1.679674, 7.428888], [3.845969, 1.082326, 0.548937], [1.678031, 4.441674, 7.428888], [4.440031, 3.844326, 0.548937], [0.709903, 0.29932, 1.994456], [2.052097, 3.06132, 1.994456], [1.083969, 1.679674, 4.537849], [3.845969, 1.082326, 3.439976], [1.678031, 4.441674, 4.537849], [4.440031, 3.844326, 3.439976], [4.814097, -0.29932, 5.983369], [3.471903, 2.46268, 5.983369], [-0.0, 0.0, 0.0], [2.762, 2.762, 0.0], [0.0, -0.0, 3.988913], [2.762, 2.762, 3.988913], [2.865009, -0.308366, 1.994456], [-0.103009, 2.453634, 1.994456], [2.658991, 0.308366, 5.983369], [0.103009, 3.070366, 5.983369]]}}, {"material": "K₀.₅Na₀.₅NbO₃", "is_an_ordered_model_of_an_alloy": true, "strains_along_the_cell_vectors_in_the_plane_percent": [-0.86, -0.86], "principal_strains_in_the_plane_percent": [-0.86, -0.86], "strain_along_the_growth_percent": 1.18, "mean_bonds_A": {"Nb–O": 1.977}, "mean_B_O_B_angles_degrees": {"in the plane": 167.0, "across the plane": 170.6}, "electronic_permittivity_r2scan": 5.58, "share_of_exact_exchange": 0.179, "orbitals_of_the_edges_r2scan": {"valence": {"O 2p": 0.998}, "conduction": {"O 2p": 0.012, "Nb 4d": 0.988}}, "gap_eV": {"r²SCAN": 2.1, "HSE06": 2.992, "dielectric-dependent hybrid": 3.136, "that hybrid with spin–orbit coupling": 3.11}, "structure_before_relaxing_A": {"symbols": ["O", "O", "O", "O", "O", "O", "O", "O", "O", "O", "O", "O", "Nb", "Nb", "Nb", "Nb", "K", "Na", "K", "Na"], "cell": [[5.524, 0.0, 0.0], [0.0, 5.524, 0.0], [0.0, 0.0, 7.921012]], "positions": [[1.2429, 1.5191, -0.198025], [4.0049, 1.2429, 0.198025], [1.5191, 4.2811, -0.198025], [4.2811, 4.0049, 0.198025], [0.2762, 0.0, 1.980253], [2.4858, 2.762, 1.980253], [1.2429, 1.5191, 4.158531], [4.0049, 1.2429, 3.762481], [1.5191, 4.2811, 4.158531], [4.2811, 4.0049, 3.762481], [-0.2762, 0.0, 5.940759], [3.0382, 2.762, 5.940759], [0.0, 0.0, 0.0], [2.762, 2.762, 0.0], [0.0, 0.0, 3.960506], [2.762, 2.762, 3.960506], [2.762, 0.0, 1.980253], [0.0, 2.762, 1.980253], [2.762, 0.0, 5.940759], [0.0, 2.762, 5.940759]]}, "structure_after_relaxing_A": {"symbols": ["O", "O", "O", "O", "O", "O", "O", "O", "O", "O", "O", "O", "Nb", "Nb", "Nb", "Nb", "K", "Na", "K", "Na"], "cell": [[5.524, 0.0, 0.0], [0.0, 5.524, 0.0], [0.0, 0.0, 7.97265]], "positions": [[1.229805, 1.532204, 7.80668], [4.019545, 1.257554, 0.00034], [1.504455, 4.266446, 7.972309], [4.294195, 3.991796, 0.165969], [0.086531, 0.139496, 1.993162], [2.622087, 2.675899, 1.993162], [1.229805, 1.532204, 4.152294], [4.019545, 1.257554, 3.985984], [1.504455, 4.266446, 3.986665], [4.294195, 3.991796, 3.820356], [5.437469, -0.139496, 5.979487], [2.901913, 2.848101, 5.979487], [-0.0, 0.0, 0.0], [2.762, 2.762, 0.0], [-0.0, 0.0, 3.986325], [2.762, 2.762, 3.986325], [2.787848, -0.02588, 1.993162], [0.032232, 2.729643, 1.993162], [2.736152, 0.02588, 5.979487], [-0.032232, 2.794357, 5.979487]]}}], "superlattice": {"thicknesses_A": {"K₀.₅Na₀.₅NbO₃": 21.9, "YScO₃": 25.9}, "atoms_held": [1, 3, 6, 8, 11, 14, 17, 20, 23, 26, 29, 31, 34, 36, 39, 42, 45, 48, 51, 53, 56, 59, 63, 66, 70, 73, 76, 79, 82, 85, 89, 92, 95, 98, 102, 105, 108, 111, 115, 118], "structure_before_relaxing_A": {"symbols": ["O", "O", "O", "O", "O", "O", "O", "O", "O", "O", "O", "O", "O", "O", "O", "O", "O", "O", "O", "O", "O", "O", "O", "O", "O", "O", "O", "O", "O", "O", "O", "O", "O", "Nb", "Nb", "Nb", "Nb", "Nb", "Nb", "Nb", "Nb", "Nb", "Nb", "Nb", "K", "K", "K", "Na", "Na", "Na", "K", "K", "Na", "Na", "Na", "O", "O", "O", "O", "O", "O", "O", "O", "O", "O", "O", "O", "O", "O", "O", "O", "O", "O", "O", "O", "O", "O", "O", "O", "O", "O", "O", "O", "O", "O", "O", "O", "O", "O", "O", "O", "O", "O", "O", "Sc", "Sc", "Sc", "Sc", "Sc", "Sc", "Sc", "Sc", "Sc", "Sc", "Sc", "Sc", "Sc", "Y", "Y", "Y", "Y", "Y", "Y", "Y", "Y", "Y", "Y", "Y", "Y", "Y"], "cell": [[5.524, 0.0, 0.0], [0.0, 5.524, 0.0], [0.0, 0.0, 47.852719]], "positions": [[1.229805, 1.532204, 47.686749], [1.229805, 1.532204, 7.80668], [1.229805, 1.532204, 15.77933], [4.019545, 1.257554, 7.97299], [4.019545, 1.257554, 15.94564], [1.504455, 4.266446, 47.852378], [1.504455, 4.266446, 7.972309], [1.504455, 4.266446, 15.944959], [4.294195, 3.991796, 8.138619], [4.294195, 3.991796, 16.111269], [0.086531, 0.139496, 1.993162], [0.086531, 0.139496, 9.965812], [0.086531, 0.139496, 17.938462], [2.622087, 2.675899, 1.993162], [2.622087, 2.675899, 9.965812], [2.622087, 2.675899, 17.938462], [1.229805, 1.532204, 4.152294], [1.229805, 1.532204, 12.124944], [1.229805, 1.532204, 20.097594], [4.019545, 1.257554, 3.985984], [4.019545, 1.257554, 11.958634], [4.019545, 1.257554, 19.931284], [1.504455, 4.266446, 3.986665], [1.504455, 4.266446, 11.959315], [1.504455, 4.266446, 19.931965], [4.294195, 3.991796, 3.820356], [4.294195, 3.991796, 11.793006], [4.294195, 3.991796, 19.765656], [5.437469, 5.384504, 5.979487], [5.437469, 5.384504, 13.952137], [2.901913, 2.848101, 5.979487], [2.901913, 2.848101, 13.952137], [2.901913, 2.848101, 21.924787], [0.0, 0.0, 0.0], [0.0, 0.0, 7.97265], [0.0, 0.0, 15.9453], [2.762, 2.762, 7.97265], [2.762, 2.762, 15.9453], [0.0, 0.0, 3.986325], [0.0, 0.0, 11.958975], [0.0, 0.0, 19.931625], [2.762, 2.762, 3.986325], [2.762, 2.762, 11.958975], [2.762, 2.762, 19.931625], [2.787848, 5.49812, 1.993162], [2.787848, 5.49812, 9.965812], [2.787848, 5.49812, 17.938462], [0.032232, 2.729643, 1.993162], [0.032232, 2.729643, 9.965812], [0.032232, 2.729643, 17.938462], [2.736152, 0.02588, 5.979487], [2.736152, 0.02588, 13.952137], [5.491768, 2.794357, 5.979487], [5.491768, 2.794357, 13.952137], [5.491768, 2.794357, 21.924787], [1.083969, 1.679674, 23.370307], [1.083969, 1.679674, 31.348132], [1.083969, 1.679674, 39.325957], [3.845969, 1.082326, 24.468181], [3.845969, 1.082326, 32.446006], [3.845969, 1.082326, 40.423831], [3.845969, 1.082326, 0.548937], [1.678031, 4.441674, 23.370307], [1.678031, 4.441674, 31.348132], [1.678031, 4.441674, 39.325957], [4.440031, 3.844326, 24.468181], [4.440031, 3.844326, 32.446006], [4.440031, 3.844326, 40.423831], [4.440031, 3.844326, 0.548937], [0.709903, 0.29932, 25.9137], [0.709903, 0.29932, 33.891525], [0.709903, 0.29932, 41.86935], [2.052097, 3.06132, 25.9137], [2.052097, 3.06132, 33.891525], [2.052097, 3.06132, 41.86935], [1.083969, 1.679674, 28.457093], [1.083969, 1.679674, 36.434918], [1.083969, 1.679674, 44.412743], [3.845969, 1.082326, 27.35922], [3.845969, 1.082326, 35.337045], [3.845969, 1.082326, 43.31487], [1.678031, 4.441674, 28.457093], [1.678031, 4.441674, 36.434918], [1.678031, 4.441674, 44.412743], [4.440031, 3.844326, 27.35922], [4.440031, 3.844326, 35.337045], [4.440031, 3.844326, 43.31487], [4.814097, 5.22468, 21.924788], [4.814097, 5.22468, 29.902613], [4.814097, 5.22468, 37.880438], [4.814097, 5.22468, 45.858263], [3.471903, 2.46268, 29.902613], [3.471903, 2.46268, 37.880438], [3.471903, 2.46268, 45.858263], [0.0, 0.0, 23.919244], [0.0, 0.0, 31.897069], [0.0, 0.0, 39.874894], [2.762, 2.762, 23.919244], [2.762, 2.762, 31.897069], [2.762, 2.762, 39.874894], [2.762, 2.762, -0.0], [0.0, 0.0, 27.908157], [0.0, 0.0, 35.885982], [0.0, 0.0, 43.863807], [2.762, 2.762, 27.908157], [2.762, 2.762, 35.885982], [2.762, 2.762, 43.863807], [2.865009, 5.215634, 25.9137], [2.865009, 5.215634, 33.891525], [2.865009, 5.215634, 41.86935], [5.420991, 2.453634, 25.9137], [5.420991, 2.453634, 33.891525], [5.420991, 2.453634, 41.86935], [2.658991, 0.308366, 21.924788], [2.658991, 0.308366, 29.902613], [2.658991, 0.308366, 37.880438], [2.658991, 0.308366, 45.858263], [0.103009, 3.070366, 29.902613], [0.103009, 3.070366, 37.880438], [0.103009, 3.070366, 45.858263]]}, "structure_after_relaxing_A": {"symbols": ["O", "O", "O", "O", "O", "O", "O", "O", "O", "O", "O", "O", "O", "O", "O", "O", "O", "O", "O", "O", "O", "O", "O", "O", "O", "O", "O", "O", "O", "O", "O", "O", "O", "Nb", "Nb", "Nb", "Nb", "Nb", "Nb", "Nb", "Nb", "Nb", "Nb", "Nb", "K", "K", "K", "Na", "Na", "Na", "K", "K", "Na", "Na", "Na", "O", "O", "O", "O", "O", "O", "O", "O", "O", "O", "O", "O", "O", "O", "O", "O", "O", "O", "O", "O", "O", "O", "O", "O", "O", "O", "O", "O", "O", "O", "O", "O", "O", "O", "O", "O", "O", "O", "O", "Sc", "Sc", "Sc", "Sc", "Sc", "Sc", "Sc", "Sc", "Sc", "Sc", "Sc", "Sc", "Sc", "Y", "Y", "Y", "Y", "Y", "Y", "Y", "Y", "Y", "Y", "Y", "Y", "Y"], "cell": [[5.524, 0.0, 0.0], [0.0, 5.524, 0.0], [0.0, 0.0, 47.852719]], "positions": [[1.146759, 1.50249, 47.310877], [1.229805, 1.532204, 7.80668], [1.220559, 1.556745, 15.748738], [4.019545, 1.257554, 7.97299], [4.048106, 1.313298, 15.999153], [1.618601, 4.378437, 47.302669], [1.504455, 4.266446, 7.972309], [1.514837, 4.292515, 15.919723], [4.294195, 3.991796, 8.138619], [4.272129, 4.030468, 16.132329], [0.183661, 0.170902, 1.948545], [0.086531, 0.139496, 9.965812], [0.170746, 0.143291, 17.940744], [2.496247, 2.707364, 2.048002], [2.622087, 2.675899, 9.965812], [2.502962, 2.701486, 17.955876], [1.189145, 1.563082, 4.210271], [1.229805, 1.532204, 12.124944], [1.263652, 1.479172, 20.274708], [4.03142, 1.287151, 3.929341], [4.019545, 1.257554, 11.958634], [3.932202, 1.093932, 19.816618], [1.511728, 4.315635, 4.027815], [1.504455, 4.266446, 11.959315], [1.729708, 4.379613, 20.2844], [4.283773, 4.027598, 3.795202], [4.294195, 3.991796, 11.793006], [4.493828, 3.828424, 19.555376], [5.407971, 5.392213, 5.976308], [5.437469, 5.384504, 13.952137], [2.918797, 2.849271, 6.000576], [2.901913, 2.848101, 13.952137], [3.28637, 2.628355, 21.790795], [-0.054073, -0.013563, 0.043343], [0.0, 0.0, 7.97265], [-0.008591, -0.070153, 15.961555], [2.762, 2.762, 7.97265], [2.720309, 2.702688, 15.942116], [-0.008147, -0.079131, 4.028353], [0.0, 0.0, 11.958975], [-0.008461, 0.075419, 19.97185], [2.710729, 2.682747, 3.942668], [2.762, 2.762, 11.958975], [2.903428, 2.886677, 19.93417], [2.776976, 5.427758, 2.01547], [2.787848, 5.49812, 9.965812], [2.775164, 5.483565, 17.903175], [0.012606, 2.649278, 2.143218], [0.032232, 2.729643, 9.965812], [0.040667, 2.657757, 17.785903], [2.737029, 0.018856, 5.988954], [2.736152, 0.02588, 13.952137], [5.446426, 2.740332, 6.02145], [5.491768, 2.794357, 13.952137], [5.625289, 2.966942, 21.944464], [1.241016, 1.596994, 23.320395], [1.083969, 1.679674, 31.348132], [1.087299, 1.67991, 39.325141], [3.92929, 1.095273, 24.275766], [3.845969, 1.082326, 32.446006], [3.858531, 1.090834, 40.435391], [3.865035, 0.956933, 0.028084], [1.888178, 4.552617, 23.479094], [1.678031, 4.441674, 31.348132], [1.678996, 4.440949, 39.322421], [4.469004, 3.879741, 24.483948], [4.440031, 3.844326, 32.446006], [4.440217, 3.85024, 40.422544], [4.649701, 3.746131, 0.221418], [0.744618, 0.301919, 25.88657], [0.709903, 0.29932, 33.891525], [0.726596, 0.302127, 41.861225], [2.072345, 3.062307, 25.887376], [2.052097, 3.06132, 33.891525], [2.049915, 3.061739, 41.857044], [1.11801, 1.663722, 28.452952], [1.083969, 1.679674, 36.434918], [1.09417, 1.669318, 44.42519], [3.891294, 1.110488, 27.253624], [3.845969, 1.082326, 35.337045], [3.855258, 1.067512, 43.338699], [1.672186, 4.420162, 28.468398], [1.678031, 4.441674, 36.434918], [1.706655, 4.44474, 44.392602], [4.460068, 3.849861, 27.343267], [4.440031, 3.844326, 35.337045], [4.450184, 3.840795, 43.305055], [5.008109, 5.292986, 21.808347], [4.81563, 5.230208, 29.8879], [4.814097, 5.22468, 37.880438], [4.910746, 5.225417, 45.841429], [3.483787, 2.454933, 29.887629], [3.471903, 2.46268, 37.880438], [3.430337, 2.523524, 45.814805], [0.126483, -0.036261, 23.905231], [0.0, 0.0, 31.897069], [0.005276, 0.000865, 39.867582], [2.75455, 2.787231, 23.917148], [2.762, 2.762, 31.897069], [2.763901, 2.763781, 39.869111], [2.841993, 2.785855, -0.010992], [0.019834, 0.002376, 27.879581], [0.0, 0.0, 35.885982], [0.041383, -0.01526, 43.836037], [2.78254, 2.768842, 27.883906], [2.762, 2.762, 35.885982], [2.754582, 2.761053, 43.842717], [2.924621, 5.22893, 25.792368], [2.865009, 5.215634, 33.891525], [2.883432, 5.212175, 41.873162], [5.431413, 2.459549, 25.878986], [5.420991, 2.453634, 33.891525], [5.420711, 2.451534, 41.858487], [2.74846, 0.37464, 22.022914], [2.653582, 0.304354, 29.897498], [2.658991, 0.308366, 37.880438], [2.704325, 0.314228, 45.840931], [0.117316, 3.072091, 29.879355], [0.103009, 3.070366, 37.880438], [0.092315, 3.038048, 45.888454]]}}, "run_times": ["r²SCAN relaxation of a strained layer in the DFT code, 4 runs (20 atoms): 41 to 98 s each on 16 vCPUs (Intel Xeon).", "r²SCAN bands and permittivity of a strained layer in the DFT code, 2 runs (20 atoms): 51 to 180 s each on 16 vCPUs (AMD EPYC, Intel Xeon).", "r²SCAN, HSE06, dielectric-dependent hybrid and spin–orbit levels of a strained layer in the DFT code, 2 runs (20 atoms): 89 to 94 s each on 16 vCPUs (AMD EPYC).", "r²SCAN relaxation of the superlattice (120 atoms): 290 s on 16 vCPUs (Intel Xeon)."]}